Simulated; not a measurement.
{"formula": "EuInCl3", "space_group": "Cmcm", "property": "band gap", "method": {"name": "HSE06, without phonons or spin–orbit coupling", "program": "our DFT code", "known_error": "In our tests on three rock-salt chalcogenides of divalent europium, HSE06's gap was 1 to 1.5 eV narrower than the measured one, and we have no test on its other compounds."}, "notes": ["With divalent europium this gap depends on the code: VASP's is usually about 0.3 eV narrower than our DFT code's.", "HSE06 with spin–orbit coupling isn't set up here for magnets.", "Spin–orbit coupling, which is left out, may change this gap.", "Coordinates of k are in the reciprocal axes of the conventional cell.", "The remaining notes are on the crystal's structure and ground state.", "r²SCAN can make the volume of a compound of divalent Eu 5% too small.", "r²SCAN puts europium's filled 4f states too high, so the real gap may be much wider than r²SCAN's.", "r²SCAN+rVV10 can choose the wrong magnetic order, or give one to a crystal that really has none."], "caution": "The crystal's structure or ground state is in some doubt; see the notes after the results.", "structure": {"cell": {"a": 4.254, "b": 13.158, "c": 10.542}, "sites": [["Eu", "4a", 0, 0, 0], ["In", "4c", 0, 0.2536, 0.25], ["Cl", "4c", 0, 0.9213, 0.25], ["Cl", "8f", 0, 0.3604, 0.5469]], "relaxed_in": "r²SCAN+rVV10", "starting_structure": "a calculated one from the Open Quantum Materials Database"}, "values": {"band_gap_eV": 2.32, "gap_type": "direct", "valence_top_at": "zone-boundary point k = (0, 1, 0)", "conduction_bottom_at": "zone-boundary point k = (0, 1, 0)", "least_direct_gap_eV": 2.32, "band_gap_with_spin_orbit_eV": null}, "ground_state": {"method": "r²SCAN+rVV10", "program": "our DFT code", "energy_above_hull_meV_per_atom": 84, "band_gap_eV": 0.36, "magnetic_order": "ferromagnetic", "kind_of_order_is_decided_in_this_method": false}, "notes_on_the_results": {"notes": ["Both edges belong to the majority spin.", "The valence bands are as high at Γ, to within 0.01 eV.", "The remaining notes are on the crystal's structure and ground state.", "The magnetic order is undecided, since the lowest states are too close to rank with confidence.", "The gap depends on the order: in r²SCAN+rVV10 and on the same k-points, another state, with opposed spins and no net moment, has a gap that is 0.08 eV wider."]}, "run_times": {"this_property": ["Our DFT code, HSE06 single point with band energies (10 atoms, 24 k-points, bands at 3 k-points, spin-polarised): 35 s on 16 vCPUs (AMD EPYC)."]}}